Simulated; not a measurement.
{"formula": "Eu3Ni6Si2", "space_group": "Im-3m", "property": "Bader charges", "method": {"name": "r²SCAN, with Bader's analysis of the density", "program": "our DFT code", "known_error": "In our tests on over 100 crystals, our DFT code's and VASP's mean charges of an element differed by 0.01 e in the median, and by about 0.3 e at most, in perchlorates, where our DFT code's match a calculation with all the electrons."}, "notes": ["A Bader charge is not an oxidation state: in a salt it's usually smaller, and in an alloy it also counts how the atoms share the space.", "Our own script averages the atoms' charges, and gives any maximum of the density on a bond between two like atoms of a non-metal or metalloid to those atoms.", "Electrons between the atoms, as in an electride, count as an atom's unless the density has a maximum there.", "The remaining notes are on the crystal's structure and ground state.", "r²SCAN puts Eu's filled 4f levels too high, which narrows the gap of a compound of divalent Eu or closes it, and its volume can be 5% too small. It also binds trivalent Eu too weakly, by about 0.6 eV for each Eu atom beyond its usual error, in our test against measurement.", "r²SCAN can choose the wrong magnetic order in a metal."], "structure": {"cell": {"a": 8.844}, "sites": [["Eu", "12e", 0.286, 0, 0], ["Ni", "24h", 0, 0.3277, 0.3277], ["Si", "8c", 0.25, 0.25, 0.25]], "relaxed_in": "r²SCAN", "starting_structure": "a calculated one from the Materials Project"}, "values": {"mean_charges_e": {"Eu": 1.1, "Ni": -0.43, "Si": -0.33}, "mean_basin_volumes_Å3": {"Eu": 18.8, "Ni": 13.8, "Si": 16.6}, "electrons_outside_the_atoms_per_formula_unit": 0.03}, "ground_state": {"method": "r²SCAN", "program": "our DFT code", "energy_above_hull_meV_per_atom": 57, "magnetic_order": "antiferromagnetic"}, "notes_on_the_results": {"notes": ["The density has maxima away from the nuclei, whose 0.03 electrons per formula unit belong to no atom."]}, "run_times": {"this_property": ["Our DFT code, r²SCAN single point with Bader charges (44 atoms, 128 k-points, spin-polarised): 2.0 min on 16 vCPUs (AMD EPYC)."]}}